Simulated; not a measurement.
{"formula": "La3ZnSn", "space_group": "C2/m", "property": "relaxed structure and formation energy", "method": {"name": "r²SCAN", "program": "dft", "known_error": "On alloys and other crystals with few anions or none in our tests, it missed measured formation enthalpies by 0.05 eV per atom and volumes by 1.5% on average. Its competing phases and elements may have used any of our builds. Put on one zero, their energies agreed within 0.13 meV per atom in nine of ten, but about one magnetic run in fifty ended in another state."}, "notes": ["The values with spin–orbit coupling rest on a further run, with no atom moved. All the others leave it out.", "The hull is built from a list of measured and predicted phases of these elements, in the same method. Most of those were relaxed by a learned potential and then loosely by DFT, which in a few left the potential's cell as it was.", "The states at the Fermi level are averaged over about 0.1 eV.", "A label such as La1 counts that element's sites, in the structure's order.", "The formation energy is relative to double hcp La, hcp Zn and grey Sn.", "Our list of phases has no other structure of this formula, so none was compared.", "r²SCAN puts grey tin, the reference for Sn, about 0.1 eV per atom too far below white tin, the metal (against the real difference in Mehl et al., arXiv:2010.07168). So a metal's formation energy can be about 0.1 eV too high for each Sn atom, as our fit to measured intermetallics also finds, with a wide scatter. That changes its energy above the hull only where elemental Sn is a competing phase."], "values": {"formation_energy_eV_per_atom": -0.49, "energy_above_hull_meV_per_atom": 89, "cohesive_energy_eV_per_atom": 3.8, "band_gap_eV": 0.0, "states_at_fermi_level_per_eV_per_atom": 0.74, "unenhanced_sommerfeld_coefficient_mJ_per_K2_per_mol_of_atoms": 1.75, "density_g_per_cm3": 6.44, "volume_Å3_per_atom": 31.0, "magnetic_order": "none", "formation_energy_with_spin_orbit_eV_per_atom": -0.491, "band_gap_with_spin_orbit_eV": 0.0, "states_at_fermi_level_with_spin_orbit_per_eV_per_atom": 0.74, "dimensions_of_bonding": 3, "is_polar": false, "nearest_neighbours_Å": {"Zn–Zn": 2.89, "La–Zn": 3.06, "La–La": 3.17, "La–Sn": 3.22}, "neighbours": {"La1": "7 La (1 at 3.17 and 6 at 3.75 to 4.12 Å) and 4 Sn (2 at 3.37 and 2 at 3.42 Å)", "La2": "3 Sn (2 at 3.22 and 1 at 3.82 Å), 4 Zn (1 at 3.27, 2 at 3.34 and 1 at 3.68 Å) and 6 La (2 at 3.31 and 4 at 3.87 to 4.17 Å)", "La3": "3 Zn (2 at 3.06 and 1 at 3.09 Å), 2 Sn at 3.46 and 3.54 Å and 5 La (2 at 3.75, 2 at 3.85 and 1 at 3.87 Å)", "Zn": "2 Zn at 2.89 Å and 7 La at 3.06 to 3.68 Å", "Sn": "9 La at 3.22 to 3.82 Å and 1 Sn at 3.65 Å"}, "lowest_mixture_of_other_formulas": [{"formula": "La5Sn3", "space_group": "P6_3/mcm", "share_of_atoms": 0.533, "formation_energy_eV_per_atom": -0.832, "structure_is_from": "the Materials Project"}, {"formula": "LaZn", "space_group": "Pm-3m", "share_of_atoms": 0.267, "formation_energy_eV_per_atom": -0.329, "structure_is_from": "the Materials Project"}, {"formula": "La2Zn", "space_group": "I4/mmm", "share_of_atoms": 0.2, "formation_energy_eV_per_atom": -0.242, "structure_is_by_analogy": true}], "energy_above_that_mixture_meV_per_atom": 89}, "structure": {"cell": {"a": 18.809, "b": 4.767, "c": 6.935, "beta": 94.31}, "sites": [["La", "4i", 0.0028, 0, 0.2719], ["La", "4i", 0.2093, 0, 0.6151], ["La", "4i", 0.3783, 0, 0.9698], ["Zn", "4i", 0.2234, 0, 0.0882], ["Sn", "4i", 0.4027, 0, 0.4805]], "relaxed_in": "r²SCAN", "before_relaxation": {"source": "a calculated one from the Alexandria database", "space_group": "C2/m", "cell": {"a": 16.907, "b": 5.186, "c": 6.91, "beta": 93.08}, "sites": [["La", "4i", 0.0176, 0, 0.2675], ["La", "4i", 0.2085, 0, 0.6443], ["La", "4i", 0.3826, 0, 0.9747], ["Zn", "4i", 0.2112, 0, 0.1218], ["Sn", "4i", 0.4057, 0, 0.4651]]}}, "notes_on_the_results": {"notes": ["DFT reaches this structure both by itself and after a learned potential has taken the relaxation's first steps. No distortion of lower symmetry was looked for, except any that an order of spins or orbitals brings, so the crystal may be unstable against one.", "No lower state came from starting with parallel or opposed spins."]}, "run_times": {"relaxation_and_ground_state": ["The learned potential PET-MAD, first guess at the structure, which DFT may not use (10 atoms): 15 s on 4 vCPUs (AMD EPYC).", "r²SCAN single point, 6 runs (10 atoms): from 9 s (135 k-points, light settings) to 35 s (36 k-points, spin-polarised) on 4 vCPUs (AMD EPYC), summing to 1.9 min.", "r²SCAN single point, 44 runs: from 10 s to 71 s (both of those: 10 atoms, 135 k-points, spin-polarised, light settings) on 16 vCPUs, summing to 19 min.", "r²SCAN relaxation, 6 runs (10 atoms): from 12 s (144 k-points, 2 steps) to 56 s (144 k-points, spin-polarised, 7 steps) on 16 vCPUs, summing to 3.0 min.", "r²SCAN single point with band energies (10 atoms, 162 k-points, bands at 225 k-points): 21 s on 16 vCPUs (AMD EPYC).", "r²SCAN single point with density of states (10 atoms, 72 k-points, 576-point k-mesh for the density of states): 10 s on 16 vCPUs (AMD EPYC).", "r²SCAN+SOC single point with density of states (10 atoms, 72 k-points, 576-point k-mesh for the density of states): 50 s on 16 vCPUs (AMD EPYC).", "Together these used 6.4 vCPU-hours."]}}